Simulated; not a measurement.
{"formula": "La2Cu4AgAl3", "space_group": "P-4m2", "property": "Bader charges", "method": {"name": "r²SCAN, with Bader's analysis of the density", "program": "our DFT code", "known_error": "In our tests on over 100 crystals, our DFT code's and VASP's mean charges of an element differed by 0.01 e in the median, and by about 0.3 e at most, in perchlorates, where our DFT code's match a calculation with all the electrons."}, "notes": ["Sites are numbered by element in the order of the structure's list, and are given only where an element's atoms differ by 0.05 e or more.", "A Bader charge is not an oxidation state: in a salt it's usually smaller, and in an alloy it also counts how the atoms share the space.", "Our own script averages the atoms' charges, and gives any maximum of the density on a bond between two like atoms of a non-metal or metalloid to those atoms.", "Electrons between the atoms, as in an electride, count as an atom's unless the density has a maximum there."], "structure": {"cell": {"a": 4.375, "c": 9.928}, "sites": [["La", "2g", 0, 0.5, 0.2449], ["Cu", "1a", 0, 0, 0], ["Cu", "1b", 0.5, 0.5, 0], ["Cu", "2g", 0, 0.5, 0.6351], ["Ag", "1c", 0.5, 0.5, 0.5], ["Al", "1d", 0, 0, 0.5], ["Al", "2g", 0, 0.5, 0.882]], "relaxed_in": "r²SCAN", "starting_structure": "a calculated one from the Alexandria database"}, "values": {"mean_charges_e": {"La": 1.51, "Cu": -1.29, "Ag": -0.53, "Al": 0.89}, "charges_of_unlike_sites_e": {"Cu1": -1.37, "Cu2": -1.41, "Cu3": -1.19, "Al1": 0.7, "Al2": 0.98}, "mean_basin_volumes_Å3": {"La": 22.4, "Cu": 21.3, "Ag": 20.9, "Al": 13.1}}, "ground_state": {"method": "r²SCAN", "program": "our DFT code", "energy_above_hull_meV_per_atom": 84, "magnetic_order": "none"}, "run_times": {"this_property": ["Our DFT code, r²SCAN single point with Bader charges (10 atoms, 486 k-points): 51 s on 4 vCPUs (AMD EPYC)."]}}